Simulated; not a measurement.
{"step": "Ru(Cp)* + O* → Ru(cyclo[CCHCHCHCH])* + OH*", "abbreviations": {"Cp": "cyclopentadienyl, C5H5"}, "face": "Ru(10-15)", "about": "Part of a network of reactions for the thermal atomic layer deposition of Ru on itself. The slab was cut from the crystal at rev-vdW-DF2's lattice (a = 2.711, c = 4.276 Å), and is 7.2 Å thick, with its lowest 50% of atoms held. It has narrow (0001) terraces, between steps of both close-packed sorts. In rev-vdW-DF2's tests of this slab with Cl, CO and an adatom, a finer k-mesh than the energies' moved an energy of adsorption by up to 0.01 eV (0.6%), a wider cell (where the site was the same) by 0.01 eV (0.6%), and more held layers by 0.13 eV (7.0%), where the percentages are of those energies' mean size.", "method": "Plane-wave PAW DFT in our DFT code. rev-vdW-DF2 made the structures and vibrations, from starts that learned potentials proposed, and r²SCAN+rVV10, optB88-vdW and RPBE are single points on those structures. optB88-vdW is close kin to rev-vdW-DF2, so their agreement shows little, and RPBE has no dispersion, so it binds large fragments too weakly. A star marks what is adsorbed. Each fragment is alone in its cell on a clean face, where a film that grows is crowded and rough. Energies are electronic, with no zero-point energy unless they say so. The slab is Ru80, with its lowest 40 atoms held, in a cell of 1.35 nm² by 25 Å, with a dipole correction. Its k-mesh is 2×2 shifted for structures and 3×3 for energies, which are extrapolated from a Gaussian smearing of 0.2 eV. Each energy had a search for lower electronic states. rev-vdW-DF2's also tested for a magnet, and the other methods have spin only where it found one. Wavenumbers are with the slab held still, so by the reduced mass the stretch of a bond to one of its atoms is too low, by up to about half where that atom is much the lighter. Reactants and products are each at their lowest found, and apart, from runs that aren't among those timed here. Atoms count as bonded within 1.22 times the sum of their covalent radii plus 0.1 Å, and hollows of different stacking aren't told apart.", "search": "The learned potential PET-MAD began 18 scans and 40 guesses with the bonds half made, and refined the lowest, which it also tried at 24 other places. Another learned potential climbed from 32 copies of the lowest tops. A second search began from a low pose of Ru(Cp)* that DFT had relaxed. DFT tried 1 of the lowest paths, and a lower one may exist. Moves between sites and conformers are taken to be faster than the step. One calculator jumped between all these structures, which is the likely cause of any warning on its trajectory's energy.", "known_errors": ["Against 15 barriers of small molecules on Ru, Rh, Ir and NiAl, derived from measurements (three are those of functionals that match molecular beams, one of them RPBE), the mean absolute error was 0.41 eV (46% of the mean size) in rev-vdW-DF2, 0.50 (55%) in r²SCAN+rVV10, 0.35 (39%) in optB88-vdW and 0.16 (18%) in RPBE. On average rev-vdW-DF2 put the 7 from the gas 0.56 eV (77%) too low, the 5 splittings on the surface 0.29 eV (31%) too low and the 3 recombinations 0.28 eV (22%) too high. In rev-vdW-DF2, 29 differences between them of over 0.2 eV (0.87 on average) were 58% off, and 86% had the right sign. So rev-vdW-DF2 missed our pass mark (0.2 eV and 25%, with differences under 50% off and 85% right in sign). RPBE met it. Trends between faces are barely tested. No measured case had a halogen, a precursor or a large ligand, or was on Mo or a silicide.", "In all 26 whole reactions that were checked against tabulated enthalpies (of metal halides, carbonyls and RuO₄), all four methods put the way from the gaseous precursor to the film too far uphill, by a mean 1.6 to 1.9 eV a molecule (47% to 57% of the mean size). Their spread doesn't show this error, and how it's shared among the steps is unknown.", "A random 162 steps were searched again on PET-MAD alone, about three times as hard and from another seed. In rev-vdW-DF2 its top was over 0.1 eV lower (about 14% of a typical barrier) in 24, and that much higher in 11. Only 10 of the lower ones were converged saddles that lead to the products, and those were at most 0.5 eV lower.", "As a test of the program alone, VASP made r²SCAN+rVV10 single points on the same structures for 1099 steps of smaller fragments without spin. Its barriers differed from our DFT code's by a mean 0.004 eV (0.6% of their mean size), and by at most 0.03."], "outcome": "The top is a saddle that was converged on DFT's forces, with a negative curvature along its mode. DFT relaxations from its two sides gave the structures before and after it. Those could stop at 0.05 eV/Å, so either may be a shelf and no true minimum.", "top_above_the_reactants_eV": {"rev-vdW-DF2": 1.55, "r²SCAN+rVV10": 1.58, "optB88-vdW": 1.59, "RPBE": 1.57, "range": "0.04 eV, 3% of their mean size (0.04 eV without RPBE)"}, "reaction_energy_eV": {"rev-vdW-DF2": 0.45, "r²SCAN+rVV10": 0.43, "optB88-vdW": 0.49, "RPBE": 0.59, "range": "0.16 eV, 33% of their mean size (0.06 eV without RPBE)", "signs": "agree"}, "rates": {"about": "By transition-state theory, at kT/h over the highest in free energy of the top and the two sides, with no tunnelling, diffusion or count of equivalent paths. Where two fragments meet, a constant is per site, and is to be multiplied by both coverages. The adsorbate's atoms vibrate harmonically on a rigid slab, with imaginary modes and those under 50 cm⁻¹ raised to that, which understates the entropy of what is loosely bound.", "°C": [200, 300, 400], "forward": {"rev-vdW-DF2_zero_point_change_to_the_top_eV": -0.12, "rev-vdW-DF2_prefactor_over_the_top_at_300_°C_per_s": "7.2e+12", "log10_rate_constant_per_s": {"rev-vdW-DF2": [-2.4, 0.3, 2.2], "r²SCAN+rVV10": [-2.8, 0.0, 1.9], "optB88-vdW": [-2.9, -0.1, 1.9], "RPBE": [-2.6, 0.1, 2.0], "range": [0.5, 0.4, 0.3], "range_without_RPBE": [0.5, 0.4, 0.3]}}, "backward": {"rev-vdW-DF2_zero_point_change_to_the_top_eV": -0.08, "rev-vdW-DF2_prefactor_over_the_top_at_300_°C_per_s": "2.6e+12", "log10_rate_constant_per_s": {"rev-vdW-DF2": [1.6, 3.5, 4.8], "r²SCAN+rVV10": [1.0, 3.0, 4.4], "optB88-vdW": [1.6, 3.5, 4.8], "RPBE": [2.9, 4.6, 5.7], "range": [1.9, 1.6, 1.3], "range_without_RPBE": [0.6, 0.5, 0.4]}}}, "in_rev-vdW-DF2": {"apart": {"Ru(Cp)*": "Ru to 5 Ru; C to 1 Ru (×4)", "O*": "O to 2 Ru", "Ru(cyclo[CCHCHCHCH])*": "Ru to 5 Ru; C to 1 Ru (×5)", "OH*": "O to 2 Ru"}, "along_the_path": {"before": {"eV_against_the_top_on_the_structures_mesh": -1.23, "parting_C4–H5_Å": 1.09, "forming_H5–O12_Å": 2.36, "bonded": "Ru to 5 Ru; O to 2 Ru"}, "top": {"eV_against_the_top_on_the_structures_mesh": 0.0, "parting_C4–H5_Å": 1.42, "forming_H5–O12_Å": 1.2, "bonded": "Ru to 5 Ru; C to 1 Ru; O to 2 Ru"}, "after": {"eV_against_the_top_on_the_structures_mesh": -0.35, "parting_C4–H5_Å": 2.34, "forming_H5–O12_Å": 0.98, "bonded": "Ru to 5 Ru; C to 1 Ru; O to 2 Ru"}}, "at_the_top": {"bonds_to_the_slab_Å": {"Ru1–Ru(s)": [2.56, 2.56, 2.59, 2.59, 2.7], "C4–Ru(s)": [2.31], "O12–Ru(s)": [2.01, 2.01]}, "own_bonds_Å": {"Ru1–C2": 2.22, "Ru1–C4": 2.18, "C2–C4": 1.46, "Ru1–C6": 2.23, "C4–C6": 1.46, "Ru1–C8": 2.3, "C6–C8": 1.43, "Ru1–C10": 2.3, "C2–C10": 1.43, "C8–C10": 1.43, "H5–O12": 1.2}, "bader_charge_e": -0.73, "bader_charges_e": {"Ru1": 0.27, "C2": -0.11, "C4": -0.36, "C6": -0.1, "C8": -0.09, "C10": -0.09, "O12": -0.94}, "work_function_eV": {"clean": 4.87, "with_it": 4.6}, "d_band_centre_of_the_bonded_atoms_when_clean_eV": -1.42, "largest_move_of_a_slab_atom_Å": 0.13, "wavenumbers_cm-1": "1375i 70 109 124 146 162 175 296 313 328 333 426 513 557 621 791 797 801 811 850 879 972 1011 1037 1076 1098 1138 1206 1254 1318 1372 1378 3102 3102 3132 3145", "structure_Å": "Ru1 0.00 0.00 0.63; C2 -1.30 1.03 2.12; H3 -1.70 2.03 1.96; C4 -1.92 -0.20 1.63; H5 -3.34 -0.36 1.64; C6 -1.06 -1.28 2.12; H7 -1.23 -2.34 1.96; C8 0.05 -0.71 2.82; H9 0.87 -1.26 3.27; C10 -0.10 0.71 2.82; H11 0.59 1.42 3.27; O12 -4.52 -0.49 1.47; Ru(s) -0.31 1.39 -1.49; Ru(s) 0.00 -1.43 -1.49; Ru(s) -2.37 -0.26 -0.63; Ru(s) 1.92 1.56 -0.14; Ru(s) 2.21 -1.11 -0.14; Ru(s) -4.67 0.93 0.05; Ru(s) -4.37 -1.90 0.06"}}, "doubts": ["Some of these results are doubtful; see the notes after them."], "notes_on_the_results": {"doubts": ["Ru(Cp)* has a ring that lies on the slab, and holds its Ru by only one carbon, so it's well on the way to splitting.", "Ru(cyclo[CCHCHCHCH])* has a ring that lies on the slab, and holds its Ru by only one carbon, so it's well on the way to splitting."]}, "run_times": ["a search for a fragment's poses with the learned potential PET-MAD (91 atoms): 684 s on 16 vCPUs (AMD EPYC).", "a search for a step's saddles with the learned potential PET-MAD, 2 runs (92 atoms): 763 to 1,593 s each on 16 vCPUs (AMD EPYC).", "rev-vdW-DF2 search for a saddle and its ends in our DFT code, with the learned potential PET-MAD choosing the steps, 2 runs (92 atoms): 649 to 734 s each on 16 vCPUs (AMD EPYC).", "rev-vdW-DF2 relaxation of a slab in our DFT code (80 atoms): 45 s on 16 vCPUs (AMD EPYC).", "rev-vdW-DF2 single point on a slab in our DFT code, with a search for lower electronic states, 3 runs (80 to 92 atoms): 31 to 516 s each on 16 vCPUs (AMD EPYC).", "r²SCAN+rVV10 single point on a slab in our DFT code, with a search for lower electronic states, 2 runs (80 to 92 atoms): 170 to 575 s each on 16 vCPUs (AMD EPYC, Intel Xeon).", "optB88-vdW single point on a slab in our DFT code, with a search for lower electronic states, 2 runs (80 to 92 atoms): 45 to 105 s each on 16 vCPUs (AMD EPYC, Intel Xeon).", "RPBE single point on a slab in our DFT code, with a search for lower electronic states, 2 runs (80 to 92 atoms): 39 to 53 s each on 16 vCPUs (AMD EPYC).", "searches for saddles and their ends with a learned potential, and not DFT (92 atoms): 46 s on one shared H100.", "rev-vdW-DF2 force constants of an adsorbate by finite differences in our DFT code, 2 runs (92 atoms): 837 to 994 s each on 16 vCPUs (AMD EPYC, Intel Xeon)."]}